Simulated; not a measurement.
{"material": "amorphous Y₀.₉Nb₀.₁O₁.₆ on GaN", "family": "amorphous insulators on GaN and silicon carbide", "design": {"channel": "GaN", "host": "Y", "guest": "Nb", "share": 0.1, "nitrogen": 0}, "what": "one cell of amorphous Y₀.₉Nb₀.₁O₁.₆", "formula": "Nb4Y34O61", "method": "Quenched from the melt with the learned potential PET-MAD, which also gave the vibrations, and relaxed with its cell in r²SCAN (our DFT code). The gap with vibrations is from one snapshot, so its difference from the gap at rest is noisy. A gap is at Γ. It passes over one filled level for every 20 anions, and up to as many empty ones that are spread over fewer than ten atoms. The optical permittivity is from r²SCAN in VASP.", "check_against_measurements": {"summary": "Barriers for holes were compared with 18 photoemission values from three groups, mostly of simple oxides on GaN. A change of insulator within one group's values was 0.63 eV off, against 1.03 eV for predicting no change, but among the metal oxides alone it was hardly better than predicting no change. Barriers for electrons failed the same check (1.6 eV off, no better than no change), and oxynitrides, the interface's own dipole and the other properties are unchecked.", "properties": {"barrier for holes": {"bar": "missed, with an error in a change of 0.63 eV, where 0.5 was allowed and predicting no change gives 1.03", "least_change_taken_as_resolved": "0.65 eV"}}, "failed": {"barrier for electrons": "an error in a change of 1.63 eV, against a bar of 0.50 and 1.60 for predicting no change"}}, "known_limit": "Against 12 measured cases on GaN and SiC, ten of this method's conduction edges were within about 0.8 eV, as often high as low. MgO's was about 3 eV too low, and that of an oxide of Al and Ti 1.5 eV too high. So a change in the barrier for electrons between insulators was no better than predicting none.", "caveats": ["By our own rule, a cell is partly crystallised if its cations' strongest Bragg peak is over half a perfect crystal's. Glassy ones have 0.15 to 0.4 of it, and some lie between.", "The hybrid's gaps of these glasses can miss those of real films by about 2 eV either way. Silica's is 9.9 eV against a measured 8.9 (Afanas'ev and Stesmans, 2000), and MgO's barriers on GaN are 2.3 eV for holes and 0.1 for electrons, against a measured 1.2 and 2.8 (Supardan and colleagues, 2019)."], "quench_ps": 14.7, "partly_crystallised": false, "density_g_cm3": 4.929, "optical_permittivity_zz": 3.867, "gap_ev": {"r2scan": 4.073, "hse06": 5.155, "dielectric_dependent_pbe0": 6.001, "dielectric_dependent_pbe0_with_vibrations": 5.673}, "cations": {"Nb": {"anions_around": 5.75, "median_bond_angstrom": 1.978}, "Y": {"anions_around": 6.235, "median_bond_angstrom": 2.291}}, "largest_force_left_ev_angstrom": 0.049, "structure_from_learned_potential": {"lattice_angstrom": [[11.392, 0.0, 0.0], [0.0, 11.392, 0.0], [0.0, 0.0, 11.392]], "sites_fractional": [["Nb", 0.9638, 0.227, 0.3558], ["O", 0.946, 0.2641, 0.1966], ["O", 0.6263, 0.2753, 0.7233], ["Y", 0.7804, 0.661, 0.0004], ["Y", 0.0678, 0.3336, 0.0538], ["Y", 0.9935, 0.1738, 0.7663], ["Y", 0.7679, 0.656, 0.7004], ["Y", 0.2823, 0.1729, 0.2865], ["O", 0.1602, 0.468, 0.9346], ["O", 0.8393, 0.5571, 0.1545], ["O", 0.4725, 0.1113, 0.2734], ["Y", 0.4483, 0.4739, 0.359], ["O", 0.7575, 0.6049, 0.5029], ["O", 0.4797, 0.8128, 0.5444], ["O", 0.4232, 0.4614, 0.1709], ["Y", 0.804, 0.1967, 0.0782], ["Y", 0.4551, 0.9714, 0.4209], ["O", 0.3266, 0.6802, 0.2341], ["Y", 0.7747, 0.8989, 0.2044], ["Y", 0.27, 0.5386, 0.091], ["O", 0.9201, 0.2649, 0.9356], ["O", 0.3106, 0.0853, 0.4811], ["O", 0.3417, 0.2825, 0.6458], ["O", 0.697, 0.329, 0.1985], ["Y", 0.5163, 0.6994, 0.1481], ["Y", 0.6562, 0.1909, 0.3318], ["O", 0.981, 0.8902, 0.5468], ["O", 0.3312, 0.5558, 0.4905], ["Y", 0.6328, 0.7448, 0.4379], ["Y", 0.7651, 0.3707, 0.8187], ["Nb", 0.0142, 0.887, 0.0189], ["O", 0.9551, 0.635, 0.6404], ["Y", 0.0516, 0.5826, 0.8054], ["O", 0.3729, 0.5352, 0.7358], ["Y", 0.5241, 0.2328, 0.5793], ["Y", 0.93, 0.7237, 0.4694], ["O", 0.6176, 0.0755, 0.4869], ["Y", 0.5594, 0.885, 0.7223], ["O", 0.265, 0.9555, 0.8254], ["O", 0.8477, 0.0443, 0.7206], ["Y", 0.9435, 0.4412, 0.5512], ["O", 0.5744, 0.3427, 0.427], ["O", 0.6204, 0.9973, 0.8907], ["O", 0.8787, 0.9919, 0.0505], ["O", 0.7205, 0.7748, 0.8393], ["Y", 0.0872, 0.8843, 0.7222], ["Y", 0.2724, 0.379, 0.8042], ["O", 0.9555, 0.5609, 0.377], ["O", 0.7979, 0.8356, 0.3826], ["O", 0.8931, 0.3235, 0.6899], ["O", 0.918, 0.7837, 0.118], ["O", 0.5564, 0.8598, 0.2885], ["Y", 0.5418, 0.1632, 0.8574], ["O", 0.1499, 0.9453, 0.0976], ["O", 0.4458, 0.4064, 0.9076], ["Y", 0.3052, 0.7893, 0.9126], ["Y", 0.2341, 0.0843, 0.9759], ["O", 0.287, 0.9411, 0.3024], ["O", 0.1136, 0.475, 0.1717], ["O", 0.0948, 0.1214, 0.343], ["O", 0.2279, 0.8614, 0.5843], ["O", 0.2003, 0.2163, 0.1115], ["O", 0.0986, 0.0695, 0.6381], ["O", 0.8517, 0.1049, 0.3826], ["O", 0.3787, 0.8589, 0.0873], ["O", 0.5952, 0.6009, 0.3043], ["Y", 0.5654, 0.3918, 0.0715], ["O", 0.6909, 0.0703, 0.1743], ["Y", 0.0099, 0.6239, 0.2065], ["Nb", 0.4895, 0.564, 0.8475], ["O", 0.6292, 0.5332, 0.7641], ["Y", 0.8066, 0.9889, 0.5392], ["O", 0.0628, 0.3226, 0.4591], ["Y", 0.1409, 0.9652, 0.4514], ["O", 0.0378, 0.0044, 0.893], ["O", 0.6137, 0.5622, 0.0069], ["O", 0.4215, 0.1209, 0.0035], ["Y", 0.7634, 0.4866, 0.3172], ["O", 0.7118, 0.8328, 0.6108], ["O", 0.4013, 0.6361, 0.9836], ["Y", 0.3299, 0.7007, 0.6195], ["O", 0.186, 0.2084, 0.836], ["O", 0.159, 0.7242, 0.0652], ["O", 0.8394, 0.3362, 0.4156], ["O", 0.6649, 0.8044, 0.085], ["Y", 0.2332, 0.3921, 0.5231], ["O", 0.187, 0.7169, 0.7746], ["O", 0.1028, 0.7873, 0.3101], ["Nb", 0.2367, 0.8154, 0.2068], ["O", 0.8591, 0.5491, 0.8542], ["O", 0.3185, 0.3331, 0.3677], ["Y", 0.2835, 0.0907, 0.6744], ["O", 0.4528, 0.7403, 0.7867], ["O", 0.1246, 0.4503, 0.6785], ["Y", 0.7971, 0.943, 0.8701], ["O", 0.4772, 0.0643, 0.6969], ["O", 0.6712, 0.2676, 0.9611], ["Y", 0.5164, 0.9977, 0.1183], ["O", 0.9727, 0.7907, 0.8854]]}, "structure_after_r2scan": {"lattice_angstrom": [[11.509, 0.101, -0.281], [0.101, 11.174, -0.06], [-0.281, -0.06, 11.458]], "sites_fractional": [["Nb", 0.9657, 0.2248, 0.3537], ["O", 0.9452, 0.2695, 0.1968], ["O", 0.6247, 0.2727, 0.7226], ["Y", 0.7714, 0.66, 0.0038], ["Y", 0.0626, 0.3351, 0.0545], ["Y", 0.9996, 0.1762, 0.7659], ["Y", 0.7629, 0.6477, 0.7053], ["Y", 0.2814, 0.1725, 0.2891], ["O", 0.1556, 0.4657, 0.9357], ["O", 0.8339, 0.5635, 0.1635], ["O", 0.4732, 0.1143, 0.2804], ["Y", 0.4418, 0.4751, 0.3584], ["O", 0.752, 0.5971, 0.5038], ["O", 0.4855, 0.8082, 0.5478], ["O", 0.4154, 0.4512, 0.1699], ["Y", 0.8024, 0.1931, 0.0788], ["Y", 0.4552, 0.9732, 0.4282], ["O", 0.3271, 0.6797, 0.2291], ["Y", 0.7903, 0.9016, 0.1998], ["Y", 0.2641, 0.5398, 0.0904], ["O", 0.9156, 0.2601, 0.9363], ["O", 0.3116, 0.0909, 0.48], ["O", 0.3409, 0.2843, 0.6497], ["O", 0.6948, 0.3281, 0.2007], ["Y", 0.5123, 0.6995, 0.1493], ["Y", 0.6597, 0.1934, 0.3369], ["O", 0.9871, 0.885, 0.5395], ["O", 0.3296, 0.5603, 0.4899], ["Y", 0.6288, 0.744, 0.4347], ["Y", 0.7658, 0.3654, 0.8227], ["Nb", 0.0233, 0.884, 0.0149], ["O", 0.9445, 0.6275, 0.6497], ["Y", 0.0485, 0.5893, 0.8115], ["O", 0.3692, 0.5353, 0.7356], ["Y", 0.5178, 0.2324, 0.5772], ["Y", 0.9123, 0.7183, 0.4837], ["O", 0.6239, 0.0745, 0.4894], ["Y", 0.5684, 0.8828, 0.7239], ["O", 0.2647, 0.9582, 0.824], ["O", 0.8663, 0.0386, 0.7124], ["Y", 0.9432, 0.4359, 0.5569], ["O", 0.5698, 0.3419, 0.429], ["O", 0.6407, 0.0067, 0.871], ["O", 0.884, 0.9941, 0.0467], ["O", 0.7222, 0.7755, 0.8404], ["Y", 0.089, 0.8895, 0.7181], ["Y", 0.2681, 0.3806, 0.8048], ["O", 0.9557, 0.5624, 0.3858], ["O", 0.7906, 0.8324, 0.3778], ["O", 0.89, 0.3241, 0.6928], ["O", 0.9211, 0.7807, 0.1059], ["O", 0.5372, 0.8557, 0.293], ["Y", 0.5406, 0.1655, 0.8548], ["O", 0.1526, 0.9558, 0.0987], ["O", 0.4483, 0.3977, 0.9022], ["Y", 0.3074, 0.7894, 0.9083], ["Y", 0.2417, 0.0862, 0.9764], ["O", 0.29, 0.9453, 0.3033], ["O", 0.1094, 0.483, 0.1699], ["O", 0.0957, 0.119, 0.3368], ["O", 0.2358, 0.8714, 0.5865], ["O", 0.2019, 0.2208, 0.1107], ["O", 0.0978, 0.0749, 0.6319], ["O", 0.8581, 0.0975, 0.3759], ["O", 0.3757, 0.862, 0.085], ["O", 0.5905, 0.5966, 0.3025], ["Y", 0.5577, 0.3857, 0.0736], ["O", 0.6918, 0.0696, 0.177], ["Y", 0.0049, 0.6278, 0.2181], ["Nb", 0.4879, 0.56, 0.8499], ["O", 0.6259, 0.531, 0.771], ["Y", 0.8089, 0.9892, 0.5351], ["O", 0.0625, 0.3207, 0.4599], ["Y", 0.1393, 0.9604, 0.4463], ["O", 0.0419, 0.0062, 0.8941], ["O", 0.6065, 0.5609, 0.0103], ["O", 0.4302, 0.1191, 0.0025], ["Y", 0.7608, 0.4863, 0.3176], ["O", 0.7233, 0.8291, 0.6096], ["O", 0.394, 0.6286, 0.9822], ["Y", 0.3338, 0.7044, 0.6205], ["O", 0.1893, 0.2081, 0.8346], ["O", 0.1575, 0.7359, 0.0537], ["O", 0.8379, 0.3302, 0.4152], ["O", 0.6602, 0.8084, 0.0956], ["Y", 0.2324, 0.3981, 0.5251], ["O", 0.1874, 0.7168, 0.7688], ["O", 0.109, 0.7951, 0.2976], ["Nb", 0.2396, 0.8219, 0.2018], ["O", 0.858, 0.5478, 0.8632], ["O", 0.3153, 0.3351, 0.3744], ["Y", 0.2832, 0.089, 0.6714], ["O", 0.4576, 0.7415, 0.7922], ["O", 0.1216, 0.4496, 0.6786], ["Y", 0.8134, 0.9444, 0.8603], ["O", 0.4765, 0.0603, 0.6909], ["O", 0.6705, 0.2705, 0.9623], ["Y", 0.5166, 0.9964, 0.133], ["O", 0.9806, 0.7914, 0.8751]]}, "run_times": ["r²SCAN and HSE06 on the channel's crystal in our DFT code (4 atoms): 11 s on 16 vCPUs (Intel Xeon).", "melt, quench and vibrations of the glass with PET-MAD, 6 runs (99 atoms): 1,892 to 1,961 s each on 4 vCPUs (AMD EPYC).", "r²SCAN relaxation of the glass in our DFT code, 6 runs (99 atoms): 139 to 394 s each on 16 vCPUs (AMD EPYC).", "levels of the glass in our DFT code, once with HSE06 and twice with dielectric-dependent PBE0, 6 runs (99 atoms): 186 to 513 s each on 16 vCPUs (AMD EPYC).", "melt and quench of the insulator on the channel with PET-MAD, 10 runs (281 atoms): 784 to 1,412 s each on 16 vCPUs (AMD EPYC, Intel Xeon).", "r²SCAN relaxation of the stack in our DFT code, 10 runs (371 atoms): 398 to 1,115 s each on 16 vCPUs (AMD EPYC, Intel Xeon)."]}